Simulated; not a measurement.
{"formula": "La3Rh4Sb4", "space_group": "Immm", "property": "relaxed structure and formation energy", "method": {"name": "r²SCAN", "program": "dft", "known_error": "On compounds other than oxides and halides in our tests, it missed measured formation enthalpies by 0.06 eV per atom and volumes by 1.6% on average. Its competing phases and elements may have used any of our builds. Put on one zero, their energies agreed within 0.13 meV per atom in nine of ten, but about one magnetic run in fifty ended in another state."}, "notes": ["A learned potential took the relaxation's first steps, and DFT finished it. No distortion of lower symmetry was looked for, except any that an order of spins or orbitals brings, so the crystal may be unstable against one.", "The values with spin–orbit coupling rest on a further run, with no atom moved. All the others leave it out.", "The hull is built from a list of measured and predicted phases of these elements, in the same method. Most of those were relaxed by a learned potential and then loosely by DFT, which in a few left the potential's cell as it was.", "In our tests the cohesive energies of 22 transition metals missed by 0.4 eV per atom on average, and a compound carries its elements' errors in proportion.", "The states at the Fermi level are averaged over about 0.1 eV.", "A label such as La1 counts that element's sites, in the structure's order.", "The formation energy is relative to double hcp La, fcc Rh and rhombohedral Sb.", "Our list of phases has no other structure of this formula, so none was compared."], "structure": {"cell": {"a": 4.284, "b": 4.474, "c": 27.021}, "sites": [["La", "2a", 0, 0, 0], ["La", "4j", 0.5, 0, 0.3526], ["Rh", "4i", 0, 0, 0.2505], ["Rh", "4j", 0.5, 0, 0.0997], ["Sb", "4i", 0, 0, 0.446], ["Sb", "4j", 0.5, 0, 0.1951]], "relaxed_in": "r²SCAN", "before_relaxation": {"source": "a calculated one from the Open Quantum Materials Database", "space_group": "Immm", "cell": {"a": 4.248, "b": 4.501, "c": 27.087}, "sites": [["La", "2a", 0, 0, 0], ["La", "4j", 0.5, 0, 0.3531], ["Rh", "4i", 0, 0, 0.2512], ["Rh", "4j", 0.5, 0, 0.0986], ["Sb", "4i", 0, 0, 0.4466], ["Sb", "4j", 0.5, 0, 0.1945]]}}, "values": {"formation_energy_eV_per_atom": -1.017, "energy_above_hull_meV_per_atom": 13, "cohesive_energy_eV_per_atom": 4.99, "band_gap_eV": 0.0, "states_at_fermi_level_per_eV_per_atom": 0.45, "unenhanced_sommerfeld_coefficient_mJ_per_K2_per_mol_of_atoms": 1.06, "density_g_per_cm3": 8.43, "volume_Å3_per_atom": 23.54, "magnetic_order": "none", "formation_energy_with_spin_orbit_eV_per_atom": -1.014, "band_gap_with_spin_orbit_eV": 0.0, "states_at_fermi_level_with_spin_orbit_per_eV_per_atom": 0.45, "dimensions_of_bonding": 3, "is_polar": false, "nearest_neighbours_Å": {"Rh–Sb": 2.56, "La–Sb": 3.31}, "neighbours": {"La1": "8 Sb at 3.42 Å and 4 Rh at 3.44 Å", "La2": "6 Sb (2 at 3.31 and 4 at 3.35 Å) and 8 Rh (4 at 3.35, 2 at 3.49 and 2 at 3.57 Å)", "Rh1": "4 Sb (2 at 2.61 and 2 at 2.68 Å), 4 Rh at 3.10 Å and 4 La (2 at 3.49 and 2 at 3.57 Å)", "Rh2": "3 Sb (2 at 2.56 and 1 at 2.58 Å) and 6 La (4 at 3.35 and 2 at 3.44 Å)", "Sb1": "2 Rh at 2.56 Å (122° apart), 1 Sb at 2.92 Å and 6 La (2 at 3.31 and 4 at 3.42 Å)", "Sb2": "5 Rh (1 at 2.58, 2 at 2.61 and 2 at 2.68 Å) and 4 La at 3.35 Å"}, "lowest_mixture_of_other_formulas": [{"formula": "LaRhSb", "space_group": "Pnma", "share_of_atoms": 0.545, "formation_energy_eV_per_atom": -1.1, "structure_is_from": "the Materials Project"}, {"formula": "LaRh2Sb2", "space_group": "P4/nmm", "share_of_atoms": 0.455, "formation_energy_eV_per_atom": -0.944, "structure_is_by_analogy": true}], "energy_above_that_mixture_meV_per_atom": 13}, "notes_on_the_results": {"notes": ["The relaxed crystal is itself among the listed phases, one from OQMD.", "No lower state came from starting with parallel or opposed spins."]}, "run_times": {"relaxation_and_ground_state": ["The learned potential PET-MAD, first guess at the structure, which DFT may not use (11 atoms): 16 s on 4 vCPUs (Intel Xeon).", "r²SCAN single point, 9 runs (11 atoms): from 11 s (120 k-points, light settings) to 44 s (120 k-points, spin-polarised, light settings) on 4 vCPUs (AMD EPYC), summing to 3.4 min.", "r²SCAN single point, 5 runs: from 13 s (11 atoms, 400 k-points) to 43 s (22 atoms, 120 k-points, spin-polarised, light settings) on 16 vCPUs (AMD EPYC), summing to 2.2 min.", "r²SCAN relaxation (11 atoms, 144 k-points, 6 steps): 13 s on 16 vCPUs (AMD EPYC).", "r²SCAN single point with band energies (11 atoms, 200 k-points, bands at 171 k-points): 23 s on 16 vCPUs (AMD EPYC).", "r²SCAN single point with density of states (11 atoms, 147 k-points, 1,176-point k-mesh for the density of states): 16 s on 16 vCPUs (AMD EPYC).", "r²SCAN+SOC single point with density of states (11 atoms, 147 k-points, 1,176-point k-mesh for the density of states): 62 s on 16 vCPUs (AMD EPYC).", "Together these used 81 vCPU-minutes."]}}